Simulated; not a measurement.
{"step": "N(CH3)2* → CH3NCH2* + H*", "face": "TiN(100)", "about": "Part of a network of reactions for the thermal atomic layer deposition of TiN on itself. The slab was cut from the crystal at rev-vdW-DF2's lattice (a = 4.230 Å), and is 6.4 Å thick, with its lowest 50% of atoms held and N and Ti outermost. In rev-vdW-DF2 it had the lowest surface energy of 6 endings with the film's own formula, of 6 low-index faces that aren't polar, each in its smallest cell. In rev-vdW-DF2's tests of this slab with Cl, CO and an adatom, a finer k-mesh than the energies' moved an energy of adsorption by up to 0.03 eV (1.4%), a wider cell (where the site was the same) by 0.010 eV (0.5%), and more held layers by 0.12 eV (6.2%), where the percentages are of those energies' mean size. Its low work function can bring the program's warning of density in the vacuum, but 7.5 Å more vacuum moved the energies of NH₃, NH₂ and Br by under 0.001 eV (0.1% of their binding). Vibrations are taken on a rigid slab, so by the reduced mass the stretch of a bond to one of its N, other than H's, can be a quarter or more too low.", "method": "Plane-wave PAW DFT in our DFT code. rev-vdW-DF2 made the structures and vibrations, from starts that learned potentials proposed, and r²SCAN+rVV10, optB88-vdW and RPBE are single points on those structures. optB88-vdW is close kin to rev-vdW-DF2, so their agreement shows little, and RPBE has no dispersion, so it binds large fragments too weakly. A star marks what is adsorbed. Each fragment is alone in its cell on a clean face, where a film that grows is crowded and rough. Energies are electronic, with no zero-point energy unless they say so. The slab is Ti48N48, with its lowest 48 atoms held, in a cell of 1.07 nm² by 22.5 Å, with a dipole correction. Its k-mesh is 2×2 shifted for structures and 3×3 for energies, which are extrapolated from a Gaussian smearing of 0.2 eV. Each energy had a search for lower electronic states. rev-vdW-DF2's also tested for a magnet, and the other methods have spin only where it found one. Wavenumbers are with the slab held still, so by the reduced mass the stretch of a bond to one of its atoms is too low, by up to about half where that atom is much the lighter. Reactants and products are each at their lowest found, and apart, from runs that aren't among those timed here. Atoms count as bonded within 1.22 times the sum of their covalent radii plus 0.1 Å, and hollows of different stacking aren't told apart.", "search": "The learned potential PET-MAD began 18 scans and 40 guesses with the bonds half made, and refined the lowest, which it also tried at 24 other places. Another learned potential climbed from 32 copies of the lowest tops. DFT tried 1 of the lowest paths, and a lower one may exist. Moves between sites and conformers are taken to be faster than the step. One calculator jumped between all these structures, which is the likely cause of any warning on its trajectory's energy.", "known_errors": ["Against 15 barriers of small molecules on Ru, Rh, Ir and NiAl, derived from measurements (three are those of functionals that match molecular beams, one of them RPBE), the mean absolute error was 0.41 eV (46% of the mean size) in rev-vdW-DF2, 0.50 (55%) in r²SCAN+rVV10, 0.35 (39%) in optB88-vdW and 0.16 (18%) in RPBE. On average rev-vdW-DF2 put the 7 from the gas 0.56 eV (77%) too low, the 5 splittings on the surface 0.29 eV (31%) too low and the 3 recombinations 0.28 eV (22%) too high. In rev-vdW-DF2, 29 differences between them of over 0.2 eV (0.87 on average) were 58% off, and 86% had the right sign. So rev-vdW-DF2 missed our pass mark (0.2 eV and 25%, with differences under 50% off and 85% right in sign). RPBE met it. Trends between faces are barely tested. No measured case had a halogen, a precursor or a large ligand, or was on Mo or a silicide.", "A random 162 steps were searched again on PET-MAD alone, about three times as hard and from another seed. In rev-vdW-DF2 its top was over 0.1 eV lower (about 14% of a typical barrier) in 24, and that much higher in 11. Only 10 of the lower ones were converged saddles that lead to the products, and those were at most 0.5 eV lower.", "As a test of the program alone, VASP made r²SCAN+rVV10 single points on the same structures for 1099 steps of smaller fragments without spin. Its barriers differed from our DFT code's by a mean 0.004 eV (0.6% of their mean size), and by at most 0.03."], "outcome": "The top is a saddle that was converged on DFT's forces, with a negative curvature along its mode. DFT relaxations from its two sides gave the structures before and after it. Those could stop at 0.05 eV/Å, so either may be a shelf and no true minimum.", "top_above_the_reactants_eV": {"rev-vdW-DF2": 0.98, "r²SCAN+rVV10": 1.04, "optB88-vdW": 0.96, "RPBE": 1.14, "range": "0.18 eV, 17% of their mean size (0.08 eV without RPBE)"}, "reaction_energy_eV": {"rev-vdW-DF2": 1.05, "r²SCAN+rVV10": 1.1, "optB88-vdW": 1.01, "RPBE": 1.11, "range": "0.10 eV, 9% of their mean size (0.09 eV without RPBE)", "signs": "agree"}, "rates": {"about": "By transition-state theory, at kT/h over the highest in free energy of the top and the two sides, with no tunnelling, diffusion or count of equivalent paths. Where two fragments meet, a constant is per site, and is to be multiplied by both coverages. The adsorbate's atoms vibrate harmonically on a rigid slab, with imaginary modes and those under 50 cm⁻¹ raised to that, which understates the entropy of what is loosely bound.", "°C": [200, 300, 400], "forward": {"rev-vdW-DF2_zero_point_change_to_the_top_eV": -0.12, "rev-vdW-DF2_prefactor_over_the_top_at_300_°C_per_s": "1.2e+12", "log10_rate_constant_per_s": {"rev-vdW-DF2": [2.9, 4.5, 5.7], "r²SCAN+rVV10": [2.2, 3.9, 5.2], "optB88-vdW": [3.1, 4.7, 5.8], "RPBE": [1.1, 3.1, 4.4], "range": [2.0, 1.6, 1.4], "range_without_RPBE": [0.9, 0.8, 0.6]}}, "backward": {"rev-vdW-DF2_zero_point_change_to_the_top_eV": 0.01, "rev-vdW-DF2_prefactor_over_the_top_at_300_°C_per_s": "1.0e+12", "log10_rate_constant_per_s": {"rev-vdW-DF2": [12.7, 12.5, 12.5], "r²SCAN+rVV10": [12.5, 12.4, 12.4], "optB88-vdW": [12.5, 12.4, 12.3], "RPBE": [11.6, 11.6, 11.7], "range": [1.1, 0.9, 0.8], "range_without_RPBE": [0.2, 0.1, 0.2]}}}, "in_rev-vdW-DF2": {"apart": {"N(CH3)2*": "N to 1 Ti", "CH3NCH2*": "N to 1 Ti", "H*": "H to 1 Ti"}, "along_the_path": {"before": {"eV_against_the_top_on_the_structures_mesh": -0.98, "parting_C6–H9_Å": 1.11, "bonded": "N to 1 Ti"}, "top": {"eV_against_the_top_on_the_structures_mesh": 0.0, "parting_C6–H9_Å": 2.22, "bonded": "N to 1 Ti; H to 1 Ti"}, "after": {"eV_against_the_top_on_the_structures_mesh": 0.0, "parting_C6–H9_Å": 2.49, "bonded": "N to 1 Ti; H to 1 Ti"}}, "at_the_top": {"bonds_to_the_slab_Å": {"N5–Ti(s)": [2.24], "H9–Ti(s)": [1.84]}, "own_bonds_Å": {"C1–H2": 1.11, "C1–H3": 1.1, "C1–H4": 1.1, "C1–N5": 1.46, "N5–C6": 1.29, "C6–H7": 1.09, "C6–H8": 1.1}, "bader_charge_e": -0.57, "bader_charges_e": {"C1": 0.33, "H2": -0.01, "H3": 0.02, "H4": 0.0, "N5": -1.18, "C6": 0.65, "H7": 0.06, "H8": 0.03, "H9": -0.47}, "work_function_eV": {"clean": 3.17, "with_it": 3.08}, "d_band_centre_of_the_bonded_atoms_when_clean_eV": 0.79, "largest_move_of_a_slab_atom_Å": 0.17, "wavenumbers_cm-1": "10 88 98 187 210 233 304 494 528 564 711 942 955 1071 1091 1211 1245 1369 1411 1424 1444 1591 2866 2948 2982 3016 3126", "structure_Å": "C1 0.00 0.00 2.85; H2 1.03 0.06 2.44; H3 -0.39 -1.01 2.66; H4 0.07 0.17 3.94; N5 -0.84 1.00 2.20; C6 -0.98 2.12 2.81; H7 -1.61 2.90 2.38; H8 -0.58 2.28 3.82; H9 0.53 3.44 1.86; Ti(s) -1.10 0.95 -0.02; Ti(s) 0.58 3.48 0.02"}}, "notes": ["In rev-vdW-DF2, r²SCAN+rVV10, optB88-vdW the top lies below the reactants or the products, so the barrier is only the rise to the higher of those."], "doubts": ["Some of these results are doubtful; see the notes after them."], "notes_on_the_results": {"doubts": ["On a rigid slab the saddle has no imaginary mode, so its lowest one is left out of the rates."]}, "run_times": ["a search for a fragment's poses with the learned potential PET-MAD (105 atoms): 647 s on 16 vCPUs (AMD EPYC).", "a search for a step's saddles with the learned potential PET-MAD (105 atoms): 936 s on 16 vCPUs (AMD EPYC).", "rev-vdW-DF2 search for a saddle and its ends in our DFT code, with the learned potential PET-MAD choosing the steps (105 atoms): 436 s on 16 vCPUs (AMD EPYC).", "rev-vdW-DF2 relaxation of a slab in our DFT code (96 atoms): 72 s on 16 vCPUs (Intel Xeon).", "rev-vdW-DF2 single point on a slab in our DFT code, with a search for lower electronic states, 3 runs (96 to 105 atoms): 50 to 429 s each on 16 vCPUs (AMD EPYC, Intel Xeon).", "r²SCAN+rVV10 single point on a slab in our DFT code, with a search for lower electronic states, 2 runs (96 to 105 atoms): 131 to 260 s each on 16 vCPUs (AMD EPYC, Intel Xeon).", "optB88-vdW single point on a slab in our DFT code, with a search for lower electronic states, 2 runs (96 to 105 atoms): 56 to 105 s each on 16 vCPUs (AMD EPYC, Intel Xeon).", "RPBE single point on a slab in our DFT code, with a search for lower electronic states, 2 runs (96 to 105 atoms): 47 to 97 s each on 16 vCPUs (Intel Xeon).", "searches for saddles and their ends with a learned potential, and not DFT (105 atoms): 40 s on one shared H100.", "rev-vdW-DF2 force constants of an adsorbate by finite differences in our DFT code, 2 runs (105 atoms): 398 to 569 s each on 16 vCPUs (AMD EPYC)."]}